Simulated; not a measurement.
{"formula": "La3O3Se", "space_group": "R-3", "property": "effective masses", "method": {"name": "r²SCAN without spin–orbit coupling or phonons, as the bare bands' conductivity masses, averaged over each edge's carriers at 300 K", "program": "The DFT code and BoltzTraP2 26.3.1"}, "notes": ["A carrier's mass is the harmonic mean over directions.", "The distance to the next band is the least at one k-point, among the states within 0.1 eV of the edge.", "Coordinates of k are in the reciprocal axes of the conventional cell."], "caution": "Some of these results are doubtful; see the notes after them.", "structure": {"cell": {"a": 7.055, "c": 21.387}, "sites": [["La", "18f", -0.0001, 0.331, 0.4043], ["O", "18f", 0.0001, 0.3335, 0.2915], ["Se", "6c", 0, 0, 0.1667]], "relaxed_in": "r²SCAN", "starting_structure": "a calculated one from the Alexandria database"}, "values": {"electron_mass_mₑ": 0.92, "electron_masses_by_direction_mₑ": {"in the ab plane": 0.83, "along c": 1.2}, "electron_density_of_states_mass_mₑ": 1.2, "effective_density_of_conduction_states_at_300_K_per_cm3": 3.5e+19, "conduction_bottom_at": "zone-boundary point k = (0, 0, 1.5)", "distance_to_the_next_conduction_band_eV": 0.03, "hole_mass_mₑ": 4.3, "hole_masses_by_direction_mₑ": {"in the ab plane": 3.8, "along c": 5.4}, "hole_density_of_states_mass_mₑ": 10, "effective_density_of_valence_states_at_300_K_per_cm3": 8.1e+20, "valence_top_at": "near k = (0.36, 0, 1.44)", "distance_to_the_next_valence_band_eV": 2.94}, "ground_state": {"method": "r²SCAN", "program": "dft", "energy_above_hull_meV_per_atom": 24, "magnetic_order": "none"}, "notes_on_the_results": {"notes": ["The gap of these bands, 0.28 eV, is well under HSE06's with spin–orbit coupling, 0.72, so their edges may be other states than the real ones, or have other shapes.", "The remaining notes are on the crystal's structure and ground state.", "In r²SCAN, a gap as narrow as this crystal's is often half the real one, or less."], "on_the_method": {"known_error": "We have no test on bands as narrow as its holes', whose masses depend strongly on the functional, and whose real carriers often hop as small polarons."}}, "run_times": {"this_property": ["r²SCAN single point with band energies, 6 runs (14 atoms, 81 k-points): from 9 s (bands at 33 k-points) to 32 s (bands at 320 k-points) on 16 vCPUs (AMD EPYC), summing to 2.4 min.", "r²SCAN single point with band energies (14 atoms, 81 k-points, bands at 1 k-point): 13 s on 4 vCPUs (AMD EPYC).", "BoltzTraP2, band interpolation and Boltzmann transport (14 atoms, 4 bands, 566 irreducible k-points): 20 s on 4 vCPUs (AMD EPYC).", "Together these used 41 vCPU-minutes."]}}